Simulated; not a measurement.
{"formula": "K2Hf3OF12", "space_group": "R-3m", "property": "band gap", "method": {"name": "HSE06, without phonons or spin–orbit coupling, but for the values that name the coupling", "program": "dft"}, "notes": ["HSE06's band edges were sought on its k-mesh, at points where the ground state's bands lie at or near their edges, and where its own levels pointed to a narrower gap. So a place that symmetry doesn't fix is usually taken from those bands, and is only rough.", "The change that spin–orbit coupling makes to the gap is from HSE06 made self-consistent with it.", "Coordinates of k are in the reciprocal axes of the conventional cell."], "values": {"band_gap_eV": 8.51, "gap_type": "indirect, but nearly direct", "valence_top_at": "near k = (0.25, 0, 1)", "conduction_bottom_at": "near k = (0.33, 0.33, 0)", "least_direct_gap_eV": 8.53, "least_direct_gap_at": "near k = (0.17, 0.17, 1.5)", "band_gap_with_spin_orbit_eV": 8.49, "gap_type_with_spin_orbit": "direct, or nearly so", "least_direct_gap_with_spin_orbit_eV": 8.49}, "structure": {"cell": {"a": 7.648, "c": 28.713}, "sites": [["K", "3a", 0, 0, 0], ["K", "3b", 0, 0, 0.5], ["K", "6c", 0, 0, 0.1378], ["Hf", "18h", 0.1513, 0.8487, 0.2711], ["O", "6c", 0, 0, 0.2862], ["F", "18f", 0.3493, 0, 0], ["F", "18h", 0.1118, 0.8882, 0.5921], ["F", "18h", 0.1445, 0.8555, 0.2023], ["F", "18h", 0.1619, 0.8381, 0.9233]], "relaxed_in": "r²SCAN", "starting_structure": "a measured one from the Crystallography Open Database"}, "ground_state": {"method": "r²SCAN", "program": "dft", "energy_above_hull_meV_per_atom": 0, "band_gap_eV": 7.13, "band_gap_with_spin_orbit_eV": 7.09, "magnetic_order": "none"}, "notes_on_the_results": {"on_the_method": {"known_error": "In our tests on 19 crystals other than halides to which it gave over 6 eV, HSE06 missed the measured gap, mostly an edge of absorption, by 0.65 eV on average, and was usually too narrow."}}, "run_times": {"this_property": ["HSE06 single point with band energies, 2 runs (36 atoms, 16 k-points): 61 s (bands at 4 k-points) and 86 s (bands at 5 k-points) on 16 vCPUs (AMD EPYC).", "HSE06+SOC single point with band energies (36 atoms, 16 k-points, bands at 4 k-points): 5.8 min on 32 vCPUs (AMD EPYC).", "Together these used 3.7 vCPU-hours."]}}